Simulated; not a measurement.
{"formula": "SrNi2BiSb", "space_group": "P2_1/m", "property": "plasma frequency and Fermi velocity", "method": {"name": "r²SCAN", "program": "The DFT code and BoltzTraP2 26.3.1", "known_error": "In our tests on 28 metals, its plasma frequencies missed the measured ones by 13% in the median and were mostly too high, most of all in the magnets Fe and FeSn, at 1.7 and 2.6 times the measured."}, "notes": ["BoltzTraP2 interpolated the bands from 1901 irreducible k-points. The sums over the Fermi surface are at 300 K, without spin–orbit coupling. The plasma frequency is Drude's, unscreened. All electrons are taken to have one mean free path λ, which isn't calculated. Correlations that make electrons heavier are left out."], "values": {"plasma_frequency_eV": 3.53, "rms_fermi_velocity_1e5_m_per_s": 4.31, "resistivity_times_mean_free_path_1e-16_ohm_m2": 18.6, "lowest_plasma_frequency_eV": 2.16, "highest_plasma_frequency_eV": 4.06, "resistivity_times_mean_free_path_along_best_axis_1e-16_ohm_m2": 14.2, "resistivity_times_mean_free_path_along_worst_axis_1e-16_ohm_m2": 46.0}, "structure": {"cell": {"a": 4.597, "b": 4.568, "c": 10.307, "beta": 90.74}, "sites": [["Sr", "2e", 0.2476, 0.25, 0.2332], ["Ni", "2e", 0.2517, 0.25, 0.6355], ["Ni", "2e", 0.7776, 0.25, 0.0001], ["Bi", "2e", 0.7497, 0.25, 0.5005], ["Sb", "2e", 0.2644, 0.25, 0.8807]], "relaxed_in": "r²SCAN", "starting_structure": "a calculated one, made by putting other elements into a structure from the Materials Project or the Crystallography Open Database and relaxing it with the learned potential PET-OMat"}, "ground_state": {"method": "r²SCAN", "program": "dft", "energy_above_hull_meV_per_atom": 60, "magnetic_order": "none"}, "notes_on_the_results": {"notes": ["The plasma frequency is 4.06 eV along b, 4.04 along a and 2.16 along c, with a root mean square of 3.53. On their own k-mesh, these sums have 0.56 states per eV and atom at the Fermi level.", "The resistivity times λ is 14.2 × 10⁻¹⁶ Ω m² along b, 14.5 along a and 46.0 along c, with a harmonic mean of 18.6."]}, "run_times": {"this_property": ["r²SCAN single point with band energies, 8 runs (10 atoms, 210 k-points): from 15 s (bands at 105 k-points) to 32 s (bands at 951 k-points) on 16 vCPUs, summing to 3.3 min.", "BoltzTraP2, band interpolation and Boltzmann transport, 4 runs (10 atoms, 7 bands): from 4 s (105 irreducible k-points) to 20 s (1,901 irreducible k-points) on 4 vCPUs (AMD EPYC), summing to 35 s.", "Together these used 55 vCPU-minutes."]}}